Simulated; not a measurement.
{"material": "amorphous SiO₂/largely crystalline HfO₂ with an oxide layer of 75% Ta and 25% Pm", "family": "dipole layers between amorphous silica and largely crystalline hafnia", "design": {"dopant": "Pm", "codopant": "Ta", "share": 75}, "added_cations_1e14_per_cm2": {"Pm": 1.81, "Ta": 5.44}, "method": "Learned potentials made this structure. NEP89 quenched the two films, and PET-MAD relaxed them, and then, with every mass set to 25 u, melted the middle of the stack at 5000 K, held it at 3200 K for 4.5 ps, cooled it to 1400 K in 9 ps and then to 100 K, and relaxed it. r²SCAN in our DFT code at 500 eV (PAW, Γ point, dipole correction) then relaxed it for up to 12 steps, towards 0.12 eV/Å. Atoms tagged 0 stayed where the potentials put them, and those tagged 2 moved as one body. The undoped stacks' and crystalline oxides' values were calculated beforehand in our DFT code, with the same PAW files. A threshold shift is the vacuum step of a blank, which is the same stack with a layer of HfO₂, less this stack's. The learned potential is poor for open 4f shells, so it melted La in place of Pm, and only the DFT relaxation tells the two apart. There Pm is trivalent, with its 4f electrons held in the core, so their levels are left out of the gap.", "check_against_measurements": "This method missed its check: for six elements, differences between mean shifts were 0.32 V off, where 0.25 was allowed and predicting no change gives 0.44. That supports a large change's direction, and not its size. The other quantities are unchecked. No measured shift was compared for Pm.", "limits": "There is no silicon channel, gate metal or fixed charge, and the layer was put at the interface by hand. The potentials have no explicit long-range electrostatics. PET-MAD's energies favour large dipoles more than r²SCAN's do, so it probably exaggerates differences between layers. The slab's free faces can set its gap. The melt's height is fixed by an assumed volume for each oxide, which the added thickness mostly repeats.", "note": "This is one small glass. Its step scatters from glass to glass by 0.6 to 1.2 V, depending on the layer, so only the mean of many is a prediction. A state's shares are as our DFT code divides it among the atoms, and another division would give other shares.", "caution": "Some of these results are doubtful; see the notes after them.", "zero_of_the_shifts": "The blank only adds HfO₂ to HfO₂, which should shift nothing, yet its vacuum step lies 0.26 ± 0.05 V from that of the stack with no layer, for an unknown cause. So the zero of these shifts is unsure by about that much, and those from the blank were mostly more negative than the measured ones. This layer's mean shift is negative from the blank and positive from the stack with no layer, so the calculation doesn't show which way it moves a threshold.", "threshold_shift_of_all_cells_V": {"mean": -0.23, "standard_error": 0.068, "cells": 128, "mean_from_the_stack_with_no_layer": 0.035}, "r2SCAN": {"vacuum_step_hafnia_less_silica_eV": -1.771, "slab_gap_eV": 4.124, "highest_filled_state_shares": {"O": 0.95, "Si": 0.0, "Hf": 0.05, "Ta": 0.0, "Pm": 0.0}, "lowest_empty_state_shares": {"O": 0.35, "Si": 0.0, "Hf": 0.06, "Ta": 0.58, "Pm": 0.01}, "threshold_shift_V": -0.07, "largest_force_left_eV_per_angstrom": 0.371, "dopants": {"Pm": {"effective_coordination_number": 5.18, "oxygen_bond_angstrom": 2.359, "share_of_its_oxygens_on_Si": 0.36, "share_of_its_oxygens_on_Hf": 0.36}, "Ta": {"effective_coordination_number": 4.61, "oxygen_bond_angstrom": 1.926, "share_of_its_oxygens_on_Si": 0.36, "share_of_its_oxygens_on_Hf": 0.4}}, "Si_O_Si_bridges": 41, "oxygens_on_one_Si": 14, "O_O_bonds": 0}, "structure_from_the_learned_potentials": {"cell_angstrom": [10.5, 10.5, 30.0], "elements": "O Si O Si O O Si Si O Si O Si O O O O Si O O O O Si Si O O O Si O O O O O Si O O O O Si O O O O Si O O Si Si Si O O O Si O O Si O O O O O O Si Si O O O O O Si Si Si Si O Hf O O Hf O O O Hf Hf O O O Hf O Hf O Hf O O Hf O O O O Hf O O O O O Hf Hf O O Hf Hf O O Hf Hf O Hf O O Hf O O O O O O O O Hf O Hf O Hf O O O O O O Hf O O O Hf Hf Hf O O Ta O O O Ta O O O Ta O O O O Ta Ta O O Ta O Pm O O Pm O", "tags": "00111000011111000101011110011001010101110110101111110011011000000000001111222222211212111121222212111111212122222222212111122221112212121111211111111111111111111111111111", "positions_angstrom": [[10.264, 2.8, 5.608], [2.263, 7.018, 7.153], [5.876, 5.699, 15.737], [3.839, 1.074, 13.324], [4.105, 8.996, 10.07], [3.798, 2.827, 8.398], [10.419, 5.594, 7.648], [8.931, 3.667, 6.117], [3.517, 6.931, 6.15], [6.521, 5.191, 11.543], [3.87, 2.736, 13.332], [3.565, 2.408, 9.926], [9.466, 4.211, 12.116], [1.85, 8.777, 14.182], [2.628, 7.058, 8.733], [5.298, 7.05, 7.974], [6.586, 6.3, 8.566], [8.209, 1.738, 12.35], [7.691, 7.498, 8.631], [9.189, 6.46, 10.67], [1.378, 5.684, 6.97], [6.444, 0.724, 16.02], [2.048, 10.051, 15.264], [9.166, 2.466, 10.092], [4.558, 1.172, 10.242], [4.754, 1.205, 6.456], [3.985, 2.627, 6.793], [5.278, 0.43, 13.284], [0.974, 2.262, 12.794], [5.816, 10.239, 8.427], [1.142, 0.468, 6.239], [9.16, 5.941, 15.733], [9.658, 3.0, 8.679], [2.735, 9.593, 16.616], [2.437, 2.69, 6.245], [3.824, 3.701, 10.882], [10.167, 6.987, 8.425], [9.198, 5.847, 12.169], [5.245, 5.001, 12.515], [2.82, 0.495, 12.204], [7.506, 3.908, 5.331], [1.44, 8.458, 10.613], [5.231, 10.203, 9.98], [3.308, 9.922, 7.549], [7.396, 0.6, 14.722], [5.055, 7.336, 6.386], [0.42, 9.576, 10.073], [9.076, 7.508, 9.47], [6.229, 5.893, 10.107], [7.094, 3.724, 11.138], [9.416, 9.011, 9.92], [3.89, 4.132, 12.441], [1.452, 8.335, 6.645], [1.031, 9.946, 8.645], [2.9, 7.891, 10.187], [2.04, 2.013, 10.276], [5.306, 8.948, 6.163], [3.182, 7.171, 11.667], [7.586, 5.954, 12.505], [5.923, 6.235, 5.521], [10.247, 4.506, 8.831], [1.723, 9.815, 7.224], [6.281, 4.722, 6.092], [6.855, 5.044, 7.582], [4.933, 3.802, 6.164], [8.547, 2.899, 7.5], [9.44, 5.187, 6.427], [0.447, 2.175, 8.094], [0.943, 2.064, 6.524], [4.836, 10.209, 7.121], [1.499, 1.293, 11.629], [8.528, 3.047, 11.46], [0.901, 4.551, 16.952], [0.242, 8.982, 18.997], [0.529, 6.231, 24.606], [0.524, 8.672, 24.667], [9.279, 2.284, 24.244], [2.275, 6.28, 22.647], [4.025, 6.23, 24.604], [2.276, 1.032, 22.663], [2.275, 7.526, 24.236], [4.034, 4.051, 19.279], [5.489, 9.849, 16.107], [9.275, 9.005, 22.854], [5.569, 10.014, 18.96], [5.778, 2.284, 24.245], [0.713, 1.924, 17.865], [5.833, 0.902, 20.534], [5.79, 4.888, 18.543], [2.356, 6.49, 20.604], [5.773, 6.284, 22.646], [2.271, 5.238, 18.95], [0.528, 4.867, 23.129], [2.276, 3.75, 22.847], [7.527, 8.673, 24.669], [0.526, 3.429, 24.663], [0.54, 2.301, 20.779], [9.276, 7.528, 24.237], [7.559, 0.617, 17.268], [3.512, 7.814, 19.793], [7.529, 10.247, 20.733], [6.698, 7.961, 17.536], [2.662, 2.615, 19.528], [9.434, 6.312, 20.459], [4.026, 10.119, 23.145], [0.402, 10.265, 20.982], [9.279, 6.28, 22.65], [0.725, 3.544, 19.177], [7.527, 10.12, 23.147], [5.778, 3.755, 22.85], [7.528, 0.987, 24.622], [2.277, 2.282, 24.245], [0.526, 10.119, 23.146], [9.28, 3.75, 22.845], [7.53, 4.867, 23.126], [0.53, 0.985, 24.622], [4.024, 8.671, 24.665], [9.263, 1.318, 20.608], [4.028, 0.985, 24.62], [8.479, 9.402, 12.95], [0.538, 5.03, 20.929], [9.568, 5.277, 18.683], [8.85, 8.046, 19.507], [5.777, 9.009, 22.857], [7.53, 3.429, 24.66], [5.777, 1.036, 22.663], [5.776, 7.527, 24.236], [3.805, 4.291, 17.099], [7.606, 9.421, 18.601], [9.414, 0.175, 18.954], [4.026, 4.866, 23.128], [2.275, 9.005, 22.854], [7.773, 5.126, 20.856], [9.277, 1.031, 22.664], [1.23, 7.48, 17.775], [7.524, 6.232, 24.6], [2.967, 0.827, 14.708], [2.099, 0.911, 20.546], [3.873, 5.024, 20.98], [3.98, 0.224, 21.022], [4.026, 3.428, 24.661], [7.378, 3.753, 19.485], [9.791, 0.945, 16.948], [3.795, 9.081, 18.294], [7.597, 3.911, 17.293], [2.096, 10.002, 19.061], [5.706, 4.173, 16.703], [7.209, 7.981, 14.823], [10.2, 6.619, 13.137], [0.589, 0.334, 15.433], [9.413, 4.568, 16.817], [0.354, 0.266, 11.15], [2.001, 6.3, 15.246], [9.664, 2.857, 15.864], [2.313, 6.182, 17.087], [2.77, 5.041, 13.202], [5.745, 2.246, 16.124], [0.642, 7.564, 20.432], [5.491, 2.585, 19.446], [5.8, 7.821, 15.868], [2.788, 7.075, 13.569], [9.67, 9.27, 17.117], [9.193, 2.86, 19.136], [7.231, 0.184, 12.774], [7.465, 2.278, 20.876], [1.374, 2.971, 14.802], [4.354, 7.523, 14.32], [6.434, 10.091, 11.064], [9.538, 8.192, 14.701], [3.937, 7.269, 17.143]]}, "structure_after_r2SCAN": {"cell_angstrom": [10.5, 10.5, 30.0], "elements": "O Si O Si O O Si Si O Si O Si O O O O Si O O O O Si Si O O O Si O O O O O Si O O O O Si O O O O Si O O Si Si Si O O O Si O O Si O O O O O O Si Si O O O O O Si Si Si Si O Hf O O Hf O O O Hf Hf O O O Hf O Hf O Hf O O Hf O O O O Hf O O O O O Hf Hf O O Hf Hf O O Hf Hf O Hf O O Hf O O O O O O O O Hf O Hf O Hf O O O O O O Hf O O O Hf Hf Hf O O Ta O O O Ta O O O Ta O O O O Ta Ta O O Ta O Pm O O Pm O", "tags": "00111000011111000101011110011001010101110110101111110011011000000000001111222222211212111121222212111111212122222222212111122221112212121111211111111111111111111111111111", "positions_angstrom": [[10.264, 2.8, 5.608], [2.263, 7.018, 7.153], [5.322, 5.155, 15.381], [3.792, 0.952, 13.371], [4.122, 8.904, 10.092], [3.798, 2.827, 8.398], [10.419, 5.594, 7.648], [8.931, 3.667, 6.117], [3.517, 6.931, 6.15], [6.56, 5.1, 11.55], [3.984, 2.607, 13.414], [3.562, 2.366, 9.916], [9.522, 4.008, 11.97], [1.537, 8.52, 13.843], [2.628, 7.058, 8.733], [5.298, 7.05, 7.974], [6.586, 6.3, 8.566], [8.178, 1.56, 12.332], [7.691, 7.498, 8.631], [9.165, 6.344, 10.561], [1.378, 5.684, 6.97], [6.018, 0.186, 15.744], [1.77, 9.664, 14.992], [9.104, 2.346, 10.02], [4.498, 1.083, 10.183], [4.754, 1.205, 6.456], [3.985, 2.627, 6.793], [5.251, 0.267, 13.372], [0.982, 2.167, 12.881], [5.816, 10.239, 8.427], [1.142, 0.468, 6.239], [8.651, 5.402, 15.3], [9.658, 3.0, 8.679], [2.41, 9.06, 16.317], [2.437, 2.69, 6.245], [3.975, 3.568, 10.91], [10.167, 6.987, 8.425], [9.311, 5.626, 11.983], [5.295, 4.916, 12.542], [2.858, 0.485, 12.139], [7.506, 3.908, 5.331], [1.472, 8.495, 10.636], [5.187, 10.141, 9.948], [3.308, 9.922, 7.549], [7.354, 0.206, 14.778], [5.055, 7.336, 6.386], [0.432, 9.582, 10.082], [9.075, 7.495, 9.458], [6.287, 5.84, 10.118], [7.083, 3.606, 11.156], [9.438, 8.969, 9.971], [3.958, 3.984, 12.468], [1.452, 8.335, 6.645], [1.031, 9.946, 8.645], [2.881, 7.841, 10.163], [2.021, 2.074, 10.312], [5.306, 8.948, 6.163], [3.043, 6.889, 11.476], [7.737, 5.798, 12.474], [5.923, 6.235, 5.521], [10.247, 4.506, 8.831], [1.723, 9.815, 7.224], [6.281, 4.722, 6.092], [6.855, 5.044, 7.582], [4.933, 3.802, 6.164], [8.547, 2.899, 7.5], [9.44, 5.187, 6.427], [0.447, 2.175, 8.094], [0.943, 2.064, 6.524], [4.836, 10.209, 7.121], [1.506, 1.301, 11.653], [8.494, 2.867, 11.416], [0.338, 4.038, 16.418], [-0.395, 8.248, 18.646], [-0.192, 5.415, 24.208], [-0.197, 7.856, 24.27], [8.558, 1.469, 23.847], [1.554, 5.464, 22.25], [3.304, 5.414, 24.207], [1.555, 0.216, 22.266], [1.554, 6.71, 23.839], [3.304, 3.293, 18.844], [5.145, 9.301, 15.649], [8.554, 8.189, 22.457], [4.875, 9.255, 18.631], [5.057, 1.468, 23.848], [0.012, 1.399, 17.416], [5.112, 0.162, 20.16], [5.084, 4.132, 18.164], [1.654, 5.707, 20.228], [5.052, 5.468, 22.249], [1.577, 4.492, 18.559], [-0.193, 4.051, 22.732], [1.555, 2.934, 22.45], [6.806, 7.857, 24.272], [-0.195, 2.613, 24.266], [-0.175, 1.529, 20.41], [8.555, 6.712, 23.84], [6.914, 0.003, 17.148], [2.818, 7.092, 19.596], [6.842, 9.479, 20.364], [6.089, 7.301, 17.193], [1.952, 1.86, 19.152], [8.751, 5.561, 20.045], [3.305, 9.303, 22.748], [-0.299, 9.49, 20.601], [8.558, 5.464, 22.253], [-0.012, 2.827, 18.872], [6.806, 9.304, 22.75], [5.057, 2.939, 22.453], [6.806, 0.171, 24.225], [1.556, 1.466, 23.848], [-0.195, 9.303, 22.749], [8.559, 2.934, 22.448], [6.808, 4.051, 22.729], [-0.192, 0.169, 24.224], [3.303, 7.855, 24.268], [8.552, 0.546, 20.213], [3.306, 0.169, 24.223], [8.35, 9.144, 12.881], [-0.183, 4.257, 20.575], [9.077, 4.53, 18.287], [8.206, 7.298, 19.047], [5.056, 8.193, 22.46], [6.809, 2.614, 24.263], [5.056, 0.22, 22.266], [5.054, 6.711, 23.839], [3.144, 3.614, 16.618], [6.893, 8.723, 18.308], [8.812, -0.576, 18.53], [3.305, 4.05, 22.731], [1.554, 8.189, 22.457], [7.09, 4.347, 20.416], [8.556, 0.215, 22.267], [0.698, 6.862, 17.502], [6.803, 5.416, 24.203], [2.779, 0.498, 14.631], [1.401, 0.169, 20.167], [3.161, 4.205, 20.581], [3.266, -0.543, 20.629], [3.304, 2.612, 24.264], [6.652, 2.969, 19.085], [9.118, 0.26, 16.504], [3.124, 8.311, 18.046], [7.013, 3.394, 16.926], [1.397, 9.297, 18.682], [5.112, 3.603, 16.29], [6.796, 7.456, 14.475], [10.413, 6.403, 12.865], [0.325, -0.039, 15.195], [8.845, 3.975, 16.35], [0.359, 0.286, 11.135], [1.475, 5.976, 14.952], [9.106, 2.312, 15.442], [1.746, 5.567, 16.713], [2.702, 4.828, 13.022], [5.262, 1.66, 15.833], [-0.057, 6.798, 20.083], [4.747, 1.834, 19.094], [5.322, 7.306, 15.438], [2.264, 6.726, 13.248], [9.272, 8.68, 16.542], [8.48, 2.119, 18.819], [7.184, -0.004, 12.726], [6.744, 1.496, 20.495], [0.999, 2.251, 15.056], [3.822, 7.166, 14.148], [6.389, 10.02, 11.038], [9.076, 7.601, 14.458], [3.378, 6.57, 16.932]]}, "notes_on_the_results": {"known_limit": "Where our DFT code holds a lanthanide's 4f shell in the core, it uses pslibrary's PAW files with an added f projector. That projector was set by agreement with VASP, so a repeat in VASP isn't wholly independent. "}, "run_times": ["melt and quench of 2 cells with the learned potential PET-MAD, 64 runs (170 atoms): 2,063 to 6,745 s each on 4 vCPUs (AMD EPYC, Intel Xeon).", "r²SCAN relaxation in our DFT code, 128 runs (170 atoms): 132 to 729 s each on 16 vCPUs (AMD EPYC, Intel Xeon).", "HSE06 single point in our DFT code, 4 runs (170 atoms): 686 to 1,830 s each on 16 vCPUs (AMD EPYC, Intel Xeon)."]}